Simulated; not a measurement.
{"formula": "HfO2", "space_group": "Pca2_1", "property": "point defect", "of": {"defect": "Sc on Hf's site"}, "method": {"name": "HSE06 supercell at one k-point, with the atoms relaxed from where r²SCAN left them after a search in PBEsol, and corrected for its size, with r²SCAN's changes of energy in a larger supercell of 192 atoms", "program": "VASP 6.6.1, with our DFT code for the band gap and the permittivities, and pydefect 0.10.1 for the correction", "known_error": "Only two deep acceptors' levels were checked, which were 0.06 and 0.13 eV deeper than measured; it binds localised holes less deeply than our study in r²SCAN, by up to 2 eV in the widest gaps; those tests had no larger supercell and no relaxation in the hybrid."}, "notes": ["Charges from +1 to −1 were calculated, in a supercell of 96 atoms whose images lie 10.5 Å apart. There, at one mean-value k-point, away from Γ, VASP relaxed 25 defect structures with PBEsol, and then, with r²SCAN, the best at each charge that the defect held. A relaxation stops, often at its first step in the second functional, once it is predicted to gain under 4 meV more in the first or 8 meV in the second, and that gain is counted. One that runs out of steps may have up to 50 meV left. The size correction (after Kumagai and Oba) uses a static permittivity of 19 to 24 by axis.", "Where Sc has a partly filled d or f shell, its levels are less sure, since its starting structures and spins are r²SCAN's, and a hybrid too can misplace such a shell.", "This Sc has no valence electron left to give once the defect's charge is −1, so at +1 the further holes are on the host's atoms, some of which may have formed a new bond. Only the nearest neighbours are listed, so longer bonds may be left out.", "The remaining notes are on the crystal's structure and ground state.", "The gap in r²SCAN is typically 20 to 30% too narrow, by our tests."], "caution": "Some of these results are doubtful; see the notes after them.", "values": {"host_band_gap_eV": 6.08, "stable_charges": [1, -1], "transition_levels": [{"charges": "+1/-1", "above_valence_band_eV": 0.96, "below_conduction_band_eV": 5.12}]}, "structure": {"cell": {"a": 5.247, "b": 5.031, "c": 5.06}, "sites": [["Hf", "4a", 0.0325, 0.233, 0], ["O", "4a", 0.133, 0.43, 0.3602], ["O", "4a", 0.2321, 0.9611, 0.7499]], "relaxed_in": "r²SCAN", "starting_structure": "a calculated one from the Materials Project"}, "ground_state": {"method": "r²SCAN", "program": "our DFT code", "energy_above_hull_meV_per_atom": 20, "magnetic_order": "none"}, "notes_on_the_results": {"notes": ["VASP then relaxed the perfect cell and four of the defect's structures in HSE06, on the same lattice. The perfect cell's atoms moved by up to 0.01 Å, which gained 0.02 eV, and the defect's structures were given the same moves beforehand. The valence-band top is the perfect cell's highest level, moved by r²SCAN's step from its k-point to the true top, and the gap of 6.1 eV is HSE06's by our DFT code. These values leave out spin–orbit coupling, which narrows the ground state's gap by 0.05 eV.", "With r²SCAN, VASP also relaxed the states that are stable or nearly so in a larger supercell, of 192 atoms whose images lie 14.3 Å apart, and corrected them likewise. That changed their energies by −0.01 eV at +1, +0.01 eV at 0 and +0.02 eV at −1. HSE06 wasn't run in that cell, and its energies at those charges are given the same changes.", "As the Fermi level rises through the gap, the defect's charge goes from +1 to −1. (+1/−1) lies 0.96 eV above the valence-band top and 5.12 eV below the conduction-band bottom. It takes more than one electron at once (negative U), and there the charge 0 lies 0.28 eV higher.", "Counting from the valence-band top, the study from r²SCAN's energies, in the same gap, has (+1/0) unsettled at 0.71 eV; (0/−1) at 0.91 eV. That study's energy at a charge of 0 isn't plain r²SCAN's, whose self-interaction tends to spread a carrier. The trapped hole's energy is taken from its orbital, as calculated in the same structure without that carrier.", "At a charge of −1, it has 7 O at 2.07 to 2.36 Å, where Hf had 7 O at 2.03 to 2.25 Å. At a charge of +1, it has 7 O at 2.00 to 2.29 Å, where Hf had 7 O at 2.03 to 2.25 Å, and lies 0.3 Å off the site, and one O atom has moved 0.9 Å off its site.", "The defect's own relaxation in HSE06 gained 0.03 eV at +1, 0.01 eV at 0 and 0.00 eV at −1. With self-interaction taken out, the study in r²SCAN traps a hole 0.91 eV from the valence-band top, at a charge of 0. Methods can differ by half an eV or more on such a carrier, even on one structure.", "The following capture's numbers are only for information, and aren't settled, since one of its two states isn't counted as stable. At a charge of 0 the defect can capture an electron from the conduction-band bottom, which frees 5.40 eV. The atoms then move, by 3.0 amu^½ Å in mass-weighted distance, and give 1.37 eV to phonons, so the emission peaks at 4.03 eV. Of that relaxation, 0.34 eV is the correction for the cell's size, mostly for the ions' polarisation beyond it. The motion and its forces are only those within the cell. By the forces that set off that motion, the phonons' mean energy is 52 meV, and so the Huang–Rhys factor is 26. That makes the band 0.63 eV wide at half its height in the cold, and 0.72 eV at 300 K. The two states' parabolas cross 3.0 eV up, which is the classical barrier to capture without light. Any error in HSE06's gap passes into these energies. This capture is at the level (0/−1), 0.68 eV above the valence-band top and 5.40 eV below the conduction-band bottom. That isn't among the levels above, since the state at a charge of 0 misses being stable by 0.28 eV where it comes nearest. In that state, with one unpaired electron and 71% of the atoms' spin on one O, it has 7 O at 2.11 to 2.34 Å, where Hf had 7 O at 2.03 to 2.25 Å.", "HSE06 often makes so wide a gap too narrow, by a few tenths of an eV or, in the widest, by over 2 eV, so levels may lie further from one edge or both than is given, and one just inside the true gap may be missed.", "The remaining notes are on the crystal's structure and ground state.", "The crystal lies 20 meV per atom above another structure of this formula, a measured one (COD 1528988) in space group P2_1/c."]}, "run_times": {"this_property": ["Our DFT code, r²SCAN single point (12 atoms, 96 k-points): 13 s on 4 vCPUs (AMD EPYC).", "Our DFT code, HSE06 single point with band energies (12 atoms, 36 k-points, bands at 10 k-points): 60 s on 16 vCPUs (AMD EPYC).", "Our DFT code, r²SCAN single point with band energies (12 atoms, 128 k-points, bands at 4 k-points): 17 s on 4 vCPUs (AMD EPYC).", "Our DFT code, r²SCAN DFPT Γ-point phonons, permittivity and Born charges with their ground state (12 atoms, 96 k-points, further k-points of its own for the field's response): 32 s on 16 vCPUs (AMD EPYC).", "pydefect, finite-size charge corrections, 40 runs: 1 to 3 s each on 4 vCPUs, summing to 83 s.", "Its runs, timed or not, include those on the perfect crystal, and the semilocal search for the defect's structures."]}}